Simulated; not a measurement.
{"material": "amorphous SiO₂/largely crystalline HfO₂ with an oxide layer of 75% Ca and 25% La", "family": "dipole layers between amorphous silica and largely crystalline hafnia", "design": {"dopant": "La", "codopant": "Ca", "share": 75}, "added_cations_1e14_per_cm2": {"Ca": 5.44, "La": 1.81}, "method": "Learned potentials made this structure. NEP89 quenched the two films, and PET-MAD relaxed them, and then, with every mass set to 25 u, melted the middle of the stack at 5000 K, held it at 3200 K for 4.5 ps, cooled it to 1400 K in 9 ps and then to 100 K, and relaxed it. r²SCAN at 500 eV (PAW, Γ point, dipole correction) then relaxed it for up to 12 steps, towards 0.12 eV/Å. Atoms tagged 0 stayed where the potentials put them, and those tagged 2 moved as one body. The undoped stacks' and crystalline oxides' values were calculated beforehand in the DFT code, with the same PAW files. A threshold shift is the vacuum step of a blank, which is the same stack with a layer of HfO₂, less this stack's.", "check_against_measurements": "This method missed its check: for six elements, differences between mean shifts were 0.32 V off, where 0.25 was allowed and predicting no change gives 0.44. That supports a large change's direction, and not its size. The other quantities are unchecked. No measured shift was compared for Ca.", "limits": "There is no silicon channel, gate metal or fixed charge, and the layer was put at the interface by hand. The potentials have no explicit long-range electrostatics. PET-MAD's energies favour large dipoles more than r²SCAN's do, so it probably exaggerates differences between layers. The slab's free faces can set its gap. The melt's height is fixed by an assumed volume for each oxide, which the added thickness mostly repeats.", "note": "This is one small glass. Its step scatters from glass to glass by 0.6 to 1.2 V, depending on the layer, so only the mean of many is a prediction. A state's shares are as the DFT code divides it among the atoms, and another division would give other shares.", "zero_of_the_shifts": "The blank only adds HfO₂ to HfO₂, which should shift nothing, yet its vacuum step lies 0.26 ± 0.05 V from that of the stack with no layer, for an unknown cause. So the zero of these shifts is unsure by about that much, and those from the blank were mostly more negative than the measured ones.", "threshold_shift_of_all_cells_V": {"mean": -0.811, "standard_error": 0.077, "cells": 128, "mean_from_the_stack_with_no_layer": -0.547}, "r2SCAN": {"vacuum_step_hafnia_less_silica_eV": -0.988, "slab_gap_eV": 4.41, "highest_filled_state_shares": {"Si": 0.02, "O": 0.95, "Hf": 0.01, "Ca": 0.01, "La": 0.0}, "lowest_empty_state_shares": {"Si": 0.0, "O": 0.41, "Hf": 0.58, "Ca": 0.01, "La": 0.01}, "threshold_shift_V": -1.414, "largest_force_left_eV_per_angstrom": 0.112, "dopants": {"Ca": {"effective_coordination_number": 4.69, "oxygen_bond_angstrom": 2.37, "share_of_its_oxygens_on_Si": 0.58, "share_of_its_oxygens_on_Hf": 0.54}, "La": {"effective_coordination_number": 5.42, "oxygen_bond_angstrom": 2.423, "share_of_its_oxygens_on_Si": 0.55, "share_of_its_oxygens_on_Hf": 0.82}}, "Si_O_Si_bridges": 38, "oxygens_on_one_Si": 20, "O_O_bonds": 0}, "structure_from_the_learned_potentials": {"cell_angstrom": [10.5, 10.5, 29.0], "elements": "Si O O O O O Si Si Si O O Si O O O O Si O Si O O Si Si O O O Si O O Si O O Si Si O Si O Si O O Si Si Si O O O O O Si O O O O O O O O O Si O O O Si O Si O Si O O O Si O Hf Hf Hf O O O O O O O O O O O O Hf Hf Hf O O Hf Hf Hf O Hf Hf O Hf Hf O O O O O Hf O O O Hf Hf O Hf O O O Hf O Hf O O O O O O O O Hf O O O O O O Hf Hf Hf O Hf O O O O Ca O La O Ca O Ca O O O Ca Ca Ca O La O O", "tags": "11100010111010010101100000010100011110001100100101010010101101101001010122221122211221111112112221212121112211112111221221111222221221212221112211111111111111111", "positions_angstrom": [[7.866, 9.674, 11.849], [6.962, 8.9, 12.907], [4.49, 10.069, 10.119], [1.648, 9.165, 5.741], [3.771, 7.743, 5.363], [7.476, 1.032, 6.004], [1.632, 1.928, 16.668], [8.667, 5.42, 8.417], [8.124, 8.415, 16.64], [0.521, 1.488, 17.76], [1.627, 4.432, 9.435], [5.131, 8.196, 6.15], [4.531, 2.659, 11.431], [7.151, 5.95, 8.297], [3.136, 3.356, 7.306], [3.236, 8.746, 14.882], [9.757, 3.975, 6.394], [8.988, 2.74, 13.66], [4.71, 3.02, 7.278], [2.318, 5.699, 15.439], [0.791, 5.861, 11.688], [0.182, 9.459, 6.357], [2.316, 7.725, 6.059], [6.136, 0.165, 8.026], [9.752, 8.157, 6.019], [8.655, 4.036, 7.583], [6.038, 0.501, 6.466], [1.79, 9.413, 10.902], [9.465, 2.635, 5.589], [0.442, 4.731, 10.577], [4.958, 1.707, 6.34], [1.26, 6.576, 5.64], [10.224, 6.617, 6.204], [3.421, 9.054, 10.841], [2.69, 2.935, 17.397], [5.708, 2.842, 10.313], [9.649, 8.335, 16.184], [5.891, 5.716, 7.308], [1.317, 1.88, 8.608], [0.708, 3.971, 7.112], [6.024, 10.48, 9.643], [6.504, 6.562, 14.941], [0.189, 0.71, 8.766], [9.818, 6.382, 7.776], [4.752, 0.523, 13.126], [0.458, 9.828, 7.933], [9.933, 0.17, 5.641], [6.833, 3.906, 10.568], [9.016, 1.282, 6.357], [9.402, 5.094, 9.885], [6.062, 6.858, 6.134], [10.322, 0.503, 10.324], [9.345, 1.273, 7.978], [4.539, 5.926, 8.2], [3.52, 7.641, 10.018], [2.402, 7.455, 7.669], [9.468, 9.056, 11.765], [9.585, 5.311, 5.466], [0.375, 10.012, 11.536], [3.666, 2.917, 13.868], [4.741, 8.423, 7.721], [6.495, 1.38, 10.311], [7.715, 1.762, 13.665], [5.104, 2.772, 8.822], [4.771, 2.136, 12.973], [5.697, 9.625, 5.643], [1.774, 3.389, 8.177], [0.174, 3.316, 11.294], [5.662, 4.224, 6.708], [7.851, 7.393, 17.947], [3.788, 7.325, 8.476], [7.185, 9.536, 10.348], [4.426, 4.491, 23.197], [7.926, 9.744, 23.215], [6.176, 1.827, 22.101], [7.926, 0.712, 21.823], [2.666, 7.1, 20.051], [7.555, 1.067, 15.119], [6.178, 8.449, 23.585], [4.427, 3.238, 21.612], [7.93, 8.493, 21.63], [7.762, 9.775, 17.477], [7.016, 8.047, 15.529], [6.174, 5.638, 23.63], [6.173, 0.393, 23.637], [2.575, 1.992, 19.918], [9.822, 4.105, 19.226], [5.112, 9.204, 13.915], [5.737, 6.061, 18.36], [9.237, 5.776, 18.442], [4.572, 8.004, 17.919], [4.426, 0.711, 21.815], [0.753, 6.709, 16.175], [0.835, 0.704, 19.512], [4.426, 9.745, 23.212], [0.926, 0.712, 21.816], [0.926, 4.493, 23.203], [8.086, 2.947, 19.413], [4.428, 8.491, 21.629], [4.667, 9.086, 19.622], [7.924, 4.491, 23.201], [0.844, 2.632, 15.454], [2.676, 0.395, 23.633], [6.078, 7.304, 19.959], [6.154, 2.223, 19.862], [2.326, 0.534, 16.174], [2.678, 7.081, 22.11], [9.672, 3.199, 23.576], [5.306, 2.457, 17.019], [0.798, 6.237, 18.261], [4.391, 2.422, 18.879], [1.146, 8.045, 19.248], [9.679, 8.452, 23.586], [8.1, 8.849, 19.536], [9.609, 1.676, 20.067], [1.683, 8.344, 17.114], [7.927, 5.967, 21.817], [9.675, 1.83, 22.105], [4.452, 4.567, 18.601], [9.678, 7.082, 22.111], [2.678, 5.64, 23.63], [2.364, 9.732, 19.314], [10.059, 9.592, 19.346], [9.588, 7.19, 19.95], [6.455, 9.868, 19.84], [2.677, 3.2, 23.568], [0.921, 3.239, 21.619], [9.677, 0.394, 23.637], [2.676, 1.828, 22.099], [7.926, 3.239, 21.616], [5.248, 10.095, 15.772], [9.676, 5.64, 23.631], [0.928, 5.964, 21.816], [5.151, 6.983, 14.111], [0.926, 8.49, 21.629], [6.519, 0.868, 16.852], [0.926, 9.746, 23.212], [6.177, 7.082, 22.109], [6.175, 3.197, 23.57], [3.51, 9.457, 16.765], [9.656, 5.449, 16.482], [7.97, 2.157, 17.614], [4.427, 5.964, 21.812], [2.676, 8.452, 23.583], [1.589, 4.432, 19.645], [0.651, 7.441, 14.21], [2.665, 6.772, 13.352], [7.701, 5.897, 14.153], [0.817, 9.643, 14.989], [3.852, 8.627, 12.322], [9.186, 3.235, 15.92], [4.565, 0.292, 18.262], [7.36, 4.868, 18.781], [8.048, 0.726, 12.387], [8.597, 2.653, 10.825], [9.347, 6.718, 12.904], [0.899, 2.476, 13.228], [0.685, 0.217, 12.93], [4.068, 4.115, 15.843], [5.936, 5.753, 16.302], [6.32, 2.573, 13.377]]}, "structure_after_r2SCAN": {"cell_angstrom": [10.5, 10.5, 29.0], "elements": "Si O O O O O Si Si Si O O Si O O O O Si O Si O O Si Si O O O Si O O Si O O Si Si O Si O Si O O Si Si Si O O O O O Si O O O O O O O O O Si O O O Si O Si O Si O O O Si O Hf Hf Hf O O O O O O O O O O O O Hf Hf Hf O O Hf Hf Hf O Hf Hf O Hf Hf O O O O O Hf O O O Hf Hf O Hf O O O Hf O Hf O O O O O O O O Hf O O O O O O Hf Hf Hf O Hf O O O O Ca O La O Ca O Ca O O O Ca Ca Ca O La O O", "tags": "11100010111010010101100000010100011110001100100101010010101101101001010122221122211221111112112221212121112211112111221221111222221221212221112211111111111111111", "positions_angstrom": [[7.956, 9.542, 11.719], [7.12, 8.676, 12.753], [4.546, 10.059, 10.094], [1.648, 9.165, 5.741], [3.771, 7.743, 5.363], [7.476, 1.032, 6.004], [1.86, 1.711, 16.483], [8.667, 5.42, 8.417], [8.322, 8.138, 16.391], [0.752, 1.211, 17.55], [1.674, 4.442, 9.41], [5.131, 8.196, 6.15], [4.595, 2.547, 11.398], [7.151, 5.95, 8.297], [3.136, 3.356, 7.306], [3.458, 8.503, 14.781], [9.757, 3.975, 6.394], [9.072, 2.555, 13.511], [4.71, 3.02, 7.278], [2.498, 5.415, 15.132], [0.883, 5.924, 11.554], [0.182, 9.459, 6.357], [2.316, 7.725, 6.059], [6.136, 0.165, 8.026], [9.752, 8.157, 6.019], [8.655, 4.036, 7.583], [6.038, 0.501, 6.466], [1.865, 9.434, 10.797], [9.465, 2.635, 5.589], [0.483, 4.751, 10.528], [4.958, 1.707, 6.34], [1.26, 6.576, 5.64], [10.224, 6.617, 6.204], [3.479, 9.048, 10.804], [2.868, 2.757, 17.238], [5.764, 2.811, 10.282], [9.823, 8.052, 15.866], [5.891, 5.716, 7.308], [1.317, 1.88, 8.608], [0.708, 3.971, 7.112], [6.083, 10.471, 9.629], [6.67, 6.334, 14.685], [0.189, 0.71, 8.766], [9.818, 6.382, 7.776], [4.963, 0.328, 12.997], [0.458, 9.828, 7.933], [9.933, 0.17, 5.641], [6.828, 3.926, 10.557], [9.016, 1.282, 6.357], [9.427, 5.082, 9.872], [6.062, 6.858, 6.134], [10.367, 0.513, 10.329], [9.345, 1.273, 7.978], [4.539, 5.926, 8.2], [3.547, 7.614, 10.017], [2.402, 7.455, 7.669], [9.566, 8.959, 11.61], [9.585, 5.311, 5.466], [0.437, 9.948, 11.457], [3.743, 2.64, 13.79], [4.741, 8.423, 7.721], [6.579, 1.369, 10.276], [7.809, 1.562, 13.584], [5.104, 2.772, 8.822], [4.89, 1.931, 12.895], [5.697, 9.625, 5.643], [1.774, 3.389, 8.177], [0.258, 3.364, 11.305], [5.662, 4.224, 6.708], [8.097, 7.088, 17.678], [3.788, 7.325, 8.476], [7.246, 9.479, 10.235], [4.724, 4.179, 22.939], [8.224, 9.431, 22.958], [6.474, 1.514, 21.843], [8.224, 0.399, 21.565], [2.94, 6.781, 19.79], [7.707, 0.819, 14.997], [6.476, 8.137, 23.327], [4.725, 2.926, 21.354], [8.228, 8.181, 21.372], [8.012, 9.483, 17.258], [7.166, 7.811, 15.312], [6.472, 5.326, 23.372], [6.471, 0.08, 23.379], [2.856, 1.66, 19.678], [10.095, 3.813, 18.941], [5.276, 8.996, 13.81], [6.02, 5.804, 18.12], [9.498, 5.488, 18.171], [4.857, 7.752, 17.707], [4.724, 0.398, 21.557], [0.975, 6.443, 15.9], [1.109, 0.394, 19.272], [4.724, 9.433, 22.954], [1.224, 0.4, 21.558], [1.224, 4.18, 22.945], [8.371, 2.677, 19.186], [4.726, 8.178, 21.371], [4.991, 8.821, 19.407], [8.222, 4.179, 22.943], [1.043, 2.389, 15.277], [2.974, 0.083, 23.375], [6.396, 7.032, 19.714], [6.443, 1.933, 19.626], [2.595, 0.333, 16.016], [2.976, 6.769, 21.852], [9.97, 2.887, 23.318], [5.518, 2.212, 16.835], [1.056, 5.944, 17.984], [4.664, 2.19, 18.703], [1.427, 7.726, 18.989], [9.977, 8.139, 23.328], [8.394, 8.541, 19.286], [9.897, 1.38, 19.816], [1.873, 8.076, 16.877], [8.225, 5.654, 21.559], [9.973, 1.517, 21.847], [4.726, 4.33, 18.386], [9.976, 6.77, 21.853], [2.976, 5.328, 23.372], [2.669, 9.419, 18.97], [10.359, 9.274, 19.099], [9.858, 6.877, 19.688], [6.777, 9.595, 19.616], [2.975, 2.887, 23.31], [1.219, 2.927, 21.361], [9.975, 0.082, 23.379], [2.974, 1.516, 21.841], [8.224, 2.927, 21.358], [5.443, 9.871, 15.635], [9.974, 5.327, 23.373], [1.226, 5.652, 21.558], [5.315, 6.758, 13.873], [1.224, 8.178, 21.371], [6.706, 0.587, 16.762], [1.224, 9.434, 22.954], [6.475, 6.77, 21.851], [6.473, 2.885, 23.312], [3.709, 9.221, 16.647], [9.896, 5.168, 16.21], [8.212, 1.858, 17.421], [4.725, 5.652, 21.554], [2.974, 8.14, 23.325], [1.853, 4.123, 19.336], [0.913, 7.289, 14.004], [2.861, 6.561, 13.082], [7.87, 5.697, 13.884], [1.059, 9.434, 14.865], [3.9, 8.576, 12.264], [9.399, 2.939, 15.767], [4.877, 0.053, 18.103], [7.629, 4.586, 18.537], [8.108, 0.57, 12.284], [8.627, 2.776, 11.051], [9.488, 6.747, 12.802], [1.148, 2.324, 13.086], [0.756, 0.09, 12.876], [4.278, 3.89, 15.683], [6.143, 5.504, 16.053], [6.424, 2.411, 13.319]]}, "run_times": ["melt and quench of 2 cells with the learned potential PET-MAD, 64 runs (161 atoms): 1,942 to 5,912 s each on 4 vCPUs (AMD EPYC, Intel Xeon).", "r²SCAN relaxation, 128 runs (161 atoms): 113 to 760 s each on 16 vCPUs (AMD EPYC, Intel Xeon).", "HSE06 single point, 4 runs (161 atoms): 579 to 783 s each on 16 vCPUs (AMD EPYC, Intel Xeon)."]}